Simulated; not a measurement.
{"formula": "Mg2Ir5B2As", "space_group": "P4/mbm", "property": "Bader charges", "method": {"name": "r²SCAN, with Bader's analysis of the density", "program": "our DFT code", "known_error": "In our tests on over 100 crystals, our DFT code's and VASP's mean charges of an element differed by 0.01 e in the median, and by about 0.3 e at most, in perchlorates, where our DFT code's match a calculation with all the electrons."}, "notes": ["Sites are numbered by element in the order of the structure's list, and are given only where an element's atoms differ by 0.05 e or more.", "A Bader charge is not an oxidation state: in a salt it's usually smaller, and in an alloy it also counts how the atoms share the space.", "Our own script averages the atoms' charges, and gives any maximum of the density on a bond between two like atoms of a non-metal or metalloid to those atoms.", "Electrons between the atoms, as in an electride, count as an atom's unless the density has a maximum there.", "The values leave out spin–orbit coupling."], "structure": {"cell": {"a": 9.393, "c": 2.963}, "sites": [["Mg", "4g", 0.1747, 0.6747, 0], ["Ir", "2c", 0, 0.5, 0.5], ["Ir", "8j", 0.0734, 0.215, 0.5], ["B", "4g", 0.3748, 0.8748, 0], ["As", "2a", 0, 0, 0]], "relaxed_in": "r²SCAN", "starting_structure": "a calculated one from the Materials Project"}, "values": {"mean_charges_e": {"Mg": 1.67, "Ir": -0.74, "B": 0.13, "As": 0.12}, "charges_of_unlike_sites_e": {"Ir1": -0.79, "Ir2": -0.73}, "mean_basin_volumes_Å3": {"Mg": 5.1, "Ir": 18.9, "B": 6.4, "As": 13.2}}, "ground_state": {"method": "r²SCAN", "program": "our DFT code", "energy_above_hull_meV_per_atom": 22, "magnetic_order": "none"}, "run_times": {"this_property": ["Our DFT code, r²SCAN single point with Bader charges (20 atoms, 352 k-points): 25 s on 16 vCPUs (AMD EPYC)."]}}